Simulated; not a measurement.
{"material": "Fm-3m HfN(100) on Fm-3m ZrC(100)", "family": "joints between two conductors", "design": {"substrate": "ZrC", "film": "HfN", "fit": 1}, "method": "One abrupt interface between two stoichiometric slabs in vacuum, at 0 K, with the film strained to the substrate. Indices are on the axes of each space group's standard setting. Each crystal was relaxed beforehand in r²SCAN+rVV10 in VASP. The learned potential PET-MAD ranked its faces and endings, and with D3 chose the arrangement, and but for magnetic metals and some other magnets set the film's thinning and inner displacements and each slab's far face, which DFT holds as they are. r²SCAN+rVV10 in our DFT code (PAW, 480 eV, dipole correction) relaxed up to 6 Å on each side of the interface, and the same atoms of each slab alone, for up to three pairs of endings. The values are those of the pair with the highest work of separation less the cost of its two cuts, which is the potential's less what the bare slabs gain in DFT.", "check_against_measurements": {"summary": "The works were compared with published values for 30 pairs. The 6 pairs of solid elements, whose values rest on estimated surface energies, were 0.27 J/m² off (root mean square), but the 24 of a metal on a carbide, nitride or boride, mostly measured as liquid drops and then raised by 28% (the median by which the solid metals' calculated surface energies exceed their liquids' measured surface tensions), were 1.3 J/m² too high on average, and their differences hardly beat predicting none (1.15 against 1.26 J/m²). The work functions of 41 faces, nearly all of elements, were 0.31 eV off, and 0.11 eV too low on average. Works between other compounds, and the distance, are unchecked. About a fifth of the library was added after this comparison: most of its magnets, ordered alloys and semimetals, every crystal of over 24 atoms, and those with Pr, Nd or a noble gas.", "properties": {"work of separation": {"bar": "missed, with an error in a change of 1.18 J/m², against a bar of 0.45 and 1.44 for predicting no change", "least_change_taken_as_resolved": "1.45 J/m²"}, "contact potential": {"bar": "missed, with an error in a change of 0.41 eV, against a bar of 0.30 and 0.82 for predicting no change", "least_change_taken_as_resolved": "0.45 eV"}}}, "warnings": ["Nothing tests how far the two crystals would react in time, or whether this interface could be grown. Other faces, endings or oxygen contents can give very different values."], "substrate": {"formula": "ZrC", "space_group": "Fm-3m", "lattice_lengths_A": [4.705, 4.705, 4.705], "face": "(100)", "cells_in_the_ending": 1, "outer_planes_before_relaxing": "ZrC, ZrC at 2.4 Å", "on_the_relaxed_bare_face": "each element's outermost atom lies at a depth of 0.0 Å for C and 0.1 Å for Zr", "bare_work_function_eV": 4.05}, "film": {"formula": "HfN", "space_group": "Fm-3m", "lattice_lengths_A": [4.514, 4.514, 4.514], "face": "(100)", "cells_in_the_ending": 1, "outer_planes_before_relaxing": "HfN, HfN at 2.3 Å", "on_the_relaxed_bare_face": "each element's outermost atom lies at a depth of 0.0 Å for N and 0.2 Å for Hf", "note": "The lattice lengths are the unstrained crystal's, and the bare levels the strained film's.", "bare_work_function_eV": 2.31}, "fit": "1 cell of HfN(100) on 1 of ZrC(100), with [01-1] along [011], in 11.1 Å² and 22 atoms; the film is strained by +4.2% and +4.2% in the plane and −1.2% along its normal", "values": {"work_of_separation_J_per_m2": 4.48, "shortest_distance_across_A": 2.22, "contact_potential_eV": -1.74}, "standard_errors": {}, "definitions": {"work_of_separation_J_per_m2": "The energy to part the interface into two relaxed slabs, with the film still strained.", "shortest_distance_across_A": "The shortest distance between an atom of the substrate and one of the film.", "contact_potential_eV": "The film's work function less the substrate's, on the bare faces that join."}, "search": ["the learned potential PET-MAD, with D3's dispersion, relaxed 32 placings, and has a work of separation of 4.58 J/m² for this one", "ZrC ends, before relaxing and in one cell of its face, in ZrC, ZrC at 2.4 Å", "HfN ends, before relaxing and in one cell of its face, in HfN, HfN at 2.3 Å"], "other_endings": [], "bonding": "shortest distance across 2.22 Å (Hf–C, the film's atom first); contacts within 1.17 times their covalent radii and 0.7 Å of both atoms' shortest: Hf–C 9.0 per nm² at 2.22 Å, N–Zr 9.0 per nm² at 2.36 Å", "structure": {"cell_A": [[3.327, 0.0, 0.0], [0.0, 3.327, 0.0], [0.0, 0.0, 36.0]], "symbols": "Zr C Zr C Zr C Zr C Zr C Hf N Hf N Hf N Hf N Hf N Hf N", "substrate_atoms": 10, "positions_from_the_learned_potential_A": [[3.32, 3.33, 6.62], [1.66, 1.66, 6.55], [1.66, 1.66, 8.91], [3.32, 3.33, 8.88], [0.0, 0.0, 11.24], [1.66, 1.66, 11.24], [1.67, 1.66, 13.57], [0.0, 3.32, 13.6], [0.0, 3.33, 15.88], [1.67, 1.66, 15.96], [0.01, 3.33, 29.29], [1.67, 1.66, 29.45], [1.67, 1.66, 27.16], [0.01, 3.33, 27.19], [0.0, 0.0, 24.94], [1.67, 1.66, 24.94], [1.67, 1.66, 22.72], [0.01, 3.33, 22.71], [0.0, 3.33, 20.5], [1.67, 1.66, 20.44], [1.67, 1.66, 18.16], [0.01, 3.32, 18.27]], "relaxed_positions_A": [[3.32, 3.33, 6.62], [1.66, 1.66, 6.55], [1.66, 1.66, 8.91], [3.32, 3.33, 8.88], [0.0, 0.0, 11.24], [1.66, 1.66, 11.24], [1.66, 1.66, 13.57], [-0.0, 3.33, 13.61], [-0.0, 3.33, 15.9], [1.66, 1.66, 15.98], [0.0, 3.32, 29.25], [1.67, 1.66, 29.42], [1.66, 1.66, 27.13], [0.0, 3.33, 27.16], [-0.0, -0.0, 24.9], [1.66, 1.66, 24.9], [1.66, 1.66, 22.69], [0.0, 3.33, 22.7], [0.0, 3.33, 20.49], [1.66, 1.66, 20.44], [1.66, 1.66, 18.2], [-0.0, 3.33, 18.26]], "largest_force_eV_per_A": 0.049}, "run_times": ["structure search with the learned potential PET-MAD and D3 (22 atoms): 62 s on 16 vCPUs (AMD EPYC).", "r²SCAN+rVV10 relaxation of a slab in our DFT code, 3 runs (10 to 22 atoms): 35 to 53 s each on 16 vCPUs (AMD EPYC, Intel Xeon).", "r²SCAN+rVV10 single point of a slab in our DFT code, 3 runs (10 to 22 atoms): 9 to 96 s each on 16 vCPUs (AMD EPYC, Intel Xeon)."]}